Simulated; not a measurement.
{"material": "amorphous Mg₂Ta₂O₇ on 4H-SiC", "family": "amorphous insulators on GaN and silicon carbide", "design": {"channel": "4H-SiC", "host": "Ta", "guest": "Mg", "share": 0.5, "nitrogen": 0}, "what": "band alignment of amorphous Mg₂Ta₂O₇ on 4H-SiC(0001)", "method": "The line-up is the mean of 10 stacks in r²SCAN, and the insulator's edges are the median of 6 vibrating cells in dielectric-dependent PBE0. All were quenched with the learned potential PET-MAD. The channel's edges are HSE06's, with spin–orbit coupling. The code is our DFT code, but for the channel's lattice and spin–orbit shift and the permittivity, which are VASP's. The interfaces are abrupt, with no interlayer. A stack has a gap if r²SCAN gives it over 0.3 eV at its one k-point. The others are averaged in, and the barriers are unsound if they are the majority. The optical permittivity is from r²SCAN in VASP.", "check_against_measurements": {"summary": "Barriers for holes were compared with 18 photoemission values from three groups, mostly of simple oxides on GaN. A change of insulator within one group's values was 0.63 eV off, against 1.03 eV for predicting no change, but among the metal oxides alone it was hardly better than predicting no change. Barriers for electrons failed the same check (1.6 eV off, no better than no change), and oxynitrides, the interface's own dipole and the other properties are unchecked.", "properties": {"barrier for holes": {"bar": "missed, with an error in a change of 0.63 eV, where 0.5 was allowed and predicting no change gives 1.03", "least_change_taken_as_resolved": "0.65 eV"}}, "failed": {"barrier for electrons": "an error in a change of 1.63 eV, against a bar of 0.50 and 1.60 for predicting no change"}}, "known_limit": "Against 12 measured cases on GaN and SiC, ten of this method's conduction edges were within about 0.8 eV, as often high as low. MgO's was about 3 eV too low, and that of an oxide of Al and Ti 1.5 eV too high. So a change in the barrier for electrons between insulators was no better than predicting none.", "caveats": ["By our own rule, a cell is partly crystallised if its cations' strongest Bragg peak is over half a perfect crystal's. Glassy ones have 0.15 to 0.4 of it, and some lie between.", "The hybrid's gaps of these glasses can miss those of real films by about 2 eV either way. Silica's is 9.9 eV against a measured 8.9 (Afanas'ev and Stesmans, 2000), and MgO's barriers on GaN are 2.3 eV for holes and 0.1 for electrons, against a measured 1.2 and 2.8 (Supardan and colleagues, 2019)."], "percent_of_stacks_with_a_gap": 100.0, "channel_gap_ev": 3.137, "values": {"electron_barrier_ev": 0.612, "hole_barrier_ev": 2.543, "insulator_gap_ev": 6.293, "density_g_cm3": 5.993, "optical_permittivity": 3.487}, "standard_errors_of_sampling": {"electron_barrier_ev": 0.141, "hole_barrier_ev": 0.141, "insulator_gap_ev": 0.08, "density_g_cm3": 0.041, "optical_permittivity": 0.016}, "partly_crystallised_but_counted_with_the_rest": {"stacks": "1 of 10", "cells_of_the_glass": "0 of 6"}, "definitions": "The barrier for holes is the channel's valence edge less the insulator's, and that for electrons is the insulator's conduction edge less the channel's. By our own rule, the glass's valence edge passes over one filled level for every 20 anions, which in oxides usually puts it 0.2 to 0.7 eV under the highest, and with nitrogen can put it further. Its conduction edge passes over up to as many empty levels that are spread over fewer than ten atoms.", "run_times": ["r²SCAN and HSE06 on the channel's crystal in our DFT code (8 atoms): 8 s on 16 vCPUs (Intel Xeon).", "melt, quench and vibrations of the glass with PET-MAD, 6 runs (110 atoms): 1,496 to 3,610 s each on 4 vCPUs (AMD EPYC).", "r²SCAN relaxation of the glass in our DFT code, 6 runs (110 atoms): 138 to 618 s each on 16 vCPUs (AMD EPYC, Intel Xeon).", "levels of the glass in our DFT code, once with HSE06 and twice with dielectric-dependent PBE0, 6 runs (110 atoms): 251 to 332 s each on 16 vCPUs (AMD EPYC).", "melt and quench of the insulator on the channel with PET-MAD, 10 runs (279 atoms): 734 to 1,786 s each on 16 vCPUs (AMD EPYC, Intel Xeon).", "r²SCAN relaxation of the stack in our DFT code, 10 runs (375 atoms): 192 to 468 s each on 16 vCPUs (AMD EPYC, Intel Xeon)."]}